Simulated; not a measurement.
{"formula": "Bi2MnS4", "space_group": "Fd-3m", "property": "effective masses", "method": {"name": "r²SCAN+rVV10 without spin–orbit coupling or phonons, as the bare bands' conductivity masses, averaged over each edge's carriers at 300 K", "program": "The DFT code and BoltzTraP2 26.3.1", "known_error": "We have no test on magnets, whose masses depend strongly on the functional."}, "notes": ["The distance to the next band is the least at one k-point, among the states within 0.1 eV of the edge.", "Spin–orbit coupling on its heavy atoms can change the masses markedly.", "The moments are held in their order, which a real crystal may have lost at 300 K. Another order, even of nearly the same energy, can halve or double a heavy mass.", "Coordinates of k are in the reciprocal axes of the conventional cell.", "The remaining notes are on the crystal's structure and ground state.", "Without spin–orbit coupling, the gap in r²SCAN+rVV10 of a compound of Pb, Bi or Po can be far wider than the real one, as it is in PbTe and Bi₂Te₃.", "With spin–orbit coupling a gap in r²SCAN+rVV10 is usually too narrow, so it needn't be nearer the real one than the gap without.", "r²SCAN+rVV10 can choose the wrong magnetic order, or give one to a crystal that really has none."], "caution": "Some of these results are doubtful; see the notes after them.", "values": {"electron_mass_mₑ": 0.56, "electron_density_of_states_mass_mₑ": 0.52, "effective_density_of_conduction_states_at_300_K_per_cm3": 9.4e+18, "conduction_bottom_at": "Γ", "distance_to_the_next_conduction_band_of_its_spin_eV": 0.41, "hole_mass_mₑ": 2.6, "hole_density_of_states_mass_mₑ": 11, "effective_density_of_valence_states_at_300_K_per_cm3": 9.4e+20, "valence_top_at": "near k = (0.78, 0.67, 0)", "distance_to_the_next_valence_band_of_its_spin_eV": 0.0}, "structure": {"origin_choice": 2, "cell": {"a": 11.227}, "sites": [["Bi", "16c", 0, 0, 0], ["Mn", "8b", 0.375, 0.375, 0.375], ["S", "32e", 0.2505, 0.2505, 0.2505]], "relaxed_in": "r²SCAN+rVV10", "starting_structure": "a calculated one from the Alexandria database"}, "ground_state": {"method": "r²SCAN+rVV10", "program": "dft", "energy_above_hull_meV_per_atom": 49, "magnetic_order": "antiferromagnetic"}, "notes_on_the_results": {"notes": ["HSE06 puts the valence top at X, so the holes' masses may differ from these.", "The remaining notes are on the crystal's structure and ground state.", "Another structure of this formula, one built by analogy with a form of MnSb₂S₄, in space group C2/m, lies 49 meV per atom below the crystal."]}, "run_times": {"this_property": ["r²SCAN+rVV10 single point with band energies, 6 runs (14 atoms, 5×5×5 k-mesh, spin-polarised): from 11 s (bands at 16 k-points) to 95 s (bands at 320 k-points) on 16 vCPUs (AMD EPYC), summing to 4.0 min.", "r²SCAN+rVV10 single point with band energies (14 atoms, 5×5×5 k-mesh, bands at 1 k-point, spin-polarised): 19 s on 4 vCPUs (AMD EPYC).", "BoltzTraP2, band interpolation and Boltzmann transport (14 atoms, 16 bands, 291 irreducible k-points): 13 s on 4 vCPUs (AMD EPYC).", "Together these used 66 vCPU-minutes."]}}